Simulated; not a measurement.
{"formula": "Dy3GaS6", "space_group": "Cmc2_1", "property": "lattice thermal conductivity", "of": {"temperature_K": 600}, "method": {"name": "the phonons' Boltzmann equation with three-phonon, four-phonon and isotope scattering, and wave-like tunnelling between branches, on forces from r²SCAN", "program": "Our DFT code, phono3py 4.13 and FourPhonon 1.3, with our own scripts for the force constants", "known_error": "In our test of r²SCAN near 300 K on 44 crystals that are bonded in three dimensions, it lay typically 13% above single crystals' measured values and 50% above polycrystals', and one in ten was off by a factor of 2."}, "notes": ["The crystal is taken as perfectly ordered, and any mixing of its elements on one kind of site, as in a solid solution, would usually lower the conductivity, and greatly if their masses differ widely.", "The conductivity is a mean over directions, for the perfect lattice as it is at 0 K, whether or not that survives to this temperature.", "The force constants were fitted to the forces in 70 randomly displaced supercells, with Born charges found by perturbation theory in our DFT code with r²SCAN.", "The strongest bonds set the cubic forces' share, which says little of a loosely held atom.", "The carriers' medians are weighted by the heat that each mode carries, and that of the free path needn't be the product of the other two. These medians follow whichever modes still carry the heat, so more scattering can raise them.", "Branches are counted from the lowest at each wavevector.", "The phonons' mesh has 270 wavevectors, and a listed mode's share of the heat is that of all its equivalent wavevectors together. The modes nearest Γ also stand for the longer waves that the mesh misses, so their shares, and those of the lowest frequencies, depend on the mesh.", "Tunnelling between branches is in the conductivity, and is left out of the shares of the heat and of the medians.", "The 4f levels of Dy, which scatter phonons and hold heat in a real crystal, are left out.", "An element's sites are numbered in the order in which the structure lists them.", "Wavevectors q are in the reciprocal axes of the conventional cell.", "Our tests of these vibrations against measurement had no crystal with a partly filled 4f shell in the core.", "The remaining notes are on the crystal's structure and ground state.", "Dy is calculated as trivalent, with its 4f electrons held in the core, so their moment and levels are left out. Its PAW file is pslibrary's, regenerated with an added f projector that was set by agreement with VASP.", "The gap in r²SCAN is usually too narrow, but the 4f levels that are left out, above all Pr's and Tb's, can really lie inside a wide gap, and make the real one narrower still."], "structure": {"cell": {"a": 10.668, "b": 13.246, "c": 6.44}, "sites": [["Dy", "4a", 0, 0.0981, 0], ["Dy", "8b", 0.1847, 0.4005, 0.0896], ["Ga", "4a", 0, 0.2992, 0.626], ["S", "4a", 0, 0.2825, 0.2764], ["S", "4a", 0, 0.4593, 0.7704], ["S", "8b", 0.1626, 0.0303, 0.2937], ["S", "8b", 0.1653, 0.2331, 0.8041]], "relaxed_in": "r²SCAN", "starting_structure": "a calculated one from the Materials Project"}, "values": {"conductivity_W_per_m_K": 1.7, "conductivity_by_axis_W_per_m_K": {"a": 1.8, "b": 1.4, "c": 1.9}, "isotopically_pure_conductivity_W_per_m_K": 1.7, "conductivity_in_100_nm_grains_W_per_m_K": 1.3, "conductivity_by_axis_within_one_100_nm_grain_W_per_m_K": {"a": 1.3, "b": 1.1, "c": 1.4}, "frequency_below_which_heat_is_carried_in_100_nm_grains_cm-1": {"50%": 43, "90%": 109}, "percent_of_heat_by_the_lowest_three_branches_in_100_nm_grains": 74, "lattice_thermal_diffusivity_mm2_per_s": 0.96, "isochoric_heat_capacity_MJ_per_m3_K": 1.78, "heat_carriers": {"median_free_path_nm": 32, "median_speed_km_per_s": 2.3, "median_lifetime_ps": 12, "percent_of_heat_capacity_that_carries_half_the_heat": 0.44}, "frequency_below_which_heat_is_carried_cm-1": {"50%": 38, "90%": 87}, "percent_of_heat_by_frequency_cm-1": {"0 to 40": 56, "40 to 60": 25, "60 to 80": 7, "80 to 100": 4, "100 to 120": 2, "120 to 140": 1, "over 140": 4}, "percent_of_heat_by_branch": {"1": 20, "2": 32, "3": 30, "4": 3, "5": 2, "6": 1, "7 to 60": 13}, "modes_that_carry_the_most_heat": [{"branch": 3, "at": "q = (1/5, 0, 0)", "equivalent_wavevectors": 2, "frequency_cm-1": 32, "speed_km_per_s": 5.0, "lifetime_ps": 36, "percent_of_heat": 6.9}, {"branch": 3, "at": "q = (0, 0, 1/9)", "equivalent_wavevectors": 2, "frequency_cm-1": 29, "speed_km_per_s": 5.0, "lifetime_ps": 37, "percent_of_heat": 6.1}, {"branch": 2, "at": "q = (1/5, 0, 1/9)", "equivalent_wavevectors": 4, "frequency_cm-1": 25, "speed_km_per_s": 2.8, "lifetime_ps": 40, "percent_of_heat": 4.2}, {"branch": 3, "at": "q = (1/5, 0, 1/9)", "equivalent_wavevectors": 4, "frequency_cm-1": 40, "speed_km_per_s": 4.4, "lifetime_ps": 14, "percent_of_heat": 3.7}, {"branch": 2, "at": "q = (0, 1/3, 1/9)", "equivalent_wavevectors": 4, "frequency_cm-1": 28, "speed_km_per_s": 2.8, "lifetime_ps": 29, "percent_of_heat": 3.7}, {"branch": 2, "at": "q = (1/5, 1/3, 1/9)", "equivalent_wavevectors": 8, "frequency_cm-1": 31, "speed_km_per_s": 2.4, "lifetime_ps": 21, "percent_of_heat": 3.3}, {"branch": 2, "at": "q = (1/5, 1/3, 0)", "equivalent_wavevectors": 4, "frequency_cm-1": 29, "speed_km_per_s": 2.6, "lifetime_ps": 27, "percent_of_heat": 3.1}, {"branch": 3, "at": "q = (0, 1/3, 0)", "equivalent_wavevectors": 2, "frequency_cm-1": 38, "speed_km_per_s": 4.3, "lifetime_ps": 13, "percent_of_heat": 2.8}], "heat_capacity_weighted_anharmonic_linewidth_percent_of_frequency": 3.5, "cubic_forces_at_classical_thermal_displacements_percent_of_harmonic": 26, "four_phonon_percent_of_heat_carrying_phonons_scattering": 9, "tunnelling_percent_of_conductivity": 15}, "ground_state": {"method": "r²SCAN", "program": "our DFT code", "energy_above_hull_meV_per_atom": 0, "magnetic_order_without_4f_moments": "none"}, "notes_on_the_results": {"notes": ["The conductivity would be 9% higher without four-phonon scattering, and unchanged in the relaxation-time approximation.", "Our own correction for the longest sound waves, which phono3py's mesh samples poorly, gives 15% of the conductivity.", "The grains' walls are taken to scatter every phonon. The conductivity in grains includes 0.26 W/(m K) of tunnelling, which was calculated again with the walls' scattering added to the modes' widths. The values by axis within one grain include tunnelling.", "Tunnelling isn't calculated again for the mean values without four-phonon scattering and with one isotope of each element, but is held at 0.26 W/(m K).", "By the fitted force constants, the lowest optical mode at Γ is 69 cm⁻¹, with 79% of its kinetic energy on Dy (47% on Dy2 and 32% on Dy1) and 12% on S; and the lowest mode of the waves that double the cell, at q = (1/2, 1/2, 0), is 43 cm⁻¹, moving the atoms mostly along c, with 78% of its kinetic energy on Dy (47% on Dy1 and 31% on Dy2) and 19% on S (13% on S3). A mode can be low because its atoms are heavy, so these shares needn't show which atom is held most loosely.", "A separate calculation of its harmonic spectrum, by frozen waves, found no imaginary mode at its own wavevectors."]}, "run_times": {"this_property": ["Drawing of randomly displaced supercells: 2 s on 4 vCPUs (AMD EPYC).", "Our DFT code, r²SCAN single point, 74 runs: from 12 s (80 atoms, 3 k-points) to 39 s (100 atoms, 2×2×2 k-mesh) on 16 vCPUs (AMD EPYC), summing to 25 min.", "Our DFT code, r²SCAN DFPT permittivity and Born charges with their ground state (20 atoms, 48 k-points, 288-point k-mesh for the field's response in a reduced basis): 5.4 min on 16 vCPUs (AMD EPYC).", "phono3py and FourPhonon, phonon Boltzmann transport with three-phonon scattering and randomly sampled four-phonon processes, after a fit of force constants to given forces (20 atoms, 270 three-phonon q-points): 6.6 min on 16 vCPUs (AMD EPYC).", "Together these used 9.7 vCPU-hours."]}}